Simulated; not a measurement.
{"formula": "InGeNbO6", "space_group": "P4_2nm", "property": "electric field gradients and quadrupole couplings", "method": {"name": "r²SCAN", "program": "dft", "known_error": "In our tests on 74 crystals, 83 quadrupole couplings of various elements lay typically 10% from the measured ones, and within 25% four times in five, though small ones can be far off."}, "notes": ["The gradients are for atoms at rest. Vzz is the tensor's principal value of largest size. A coupling is the size of eQVzz/h, for the isotope's tabulated quadrupole moment Q (Stone, IAEA, INDC(NDS)-0833, 2021). A site's number counts its element's sites in the structure's order.", "Spin–orbit coupling is left out, which can move the gradients at and beside In. In our tests it moved some heavy elements' by next to nothing, and Bi's in Bi₂Se₃ by over half.", "The remaining notes are on the crystal's structure and ground state.", "The gap in r²SCAN is typically 20 to 30% too narrow, by our tests."], "caution": "Some of these results are doubtful; see the notes after them.", "values": {"sites": {"In": {"Vzz_1e21_V_per_m2": 6.3, "asymmetry": 0.38, "Vzz_axis": "at right angles to c", "isotope": "115In", "quadrupole_coupling_size_MHz": 118, "highest_NQR_line_MHz": 19.4}, "Ge": {"Vzz_1e21_V_per_m2": 1.99, "asymmetry": 1.0, "isotope": "73Ge", "quadrupole_coupling_size_MHz": 9.43, "highest_NQR_line_MHz": 1.44}, "Nb": {"Vzz_1e21_V_per_m2": 2.18, "asymmetry": 0.3, "isotope": "93Nb", "quadrupole_coupling_size_MHz": 16.9, "highest_NQR_line_MHz": 2.79}, "O1": {"Vzz_1e21_V_per_m2": -5.89, "asymmetry": 0.94, "isotope": "17O", "quadrupole_coupling_size_MHz": 3.65, "highest_NQR_line_MHz": 0.975}, "O2": {"Vzz_1e21_V_per_m2": -7.5, "asymmetry": 0.66, "isotope": "17O", "quadrupole_coupling_size_MHz": 4.64, "highest_NQR_line_MHz": 1.3}, "O3": {"Vzz_1e21_V_per_m2": -7.44, "asymmetry": 0.81, "isotope": "17O", "quadrupole_coupling_size_MHz": 4.61, "highest_NQR_line_MHz": 1.26}}}, "structure": {"cell": {"a": 4.687, "c": 9.209}, "sites": [["In", "2a", 0, 0, 0], ["Ge", "2a", 0, 0, 0.3312], ["Nb", "2a", 0, 0, 0.6699], ["O", "4c", 0.1794, 0.1794, 0.4915], ["O", "4c", 0.1988, 0.1988, 0.1831], ["O", "4c", 0.2131, 0.2131, 0.8165]], "relaxed_in": "r²SCAN", "starting_structure": "a calculated one from the Alexandria database"}, "ground_state": {"method": "r²SCAN", "program": "dft", "energy_above_hull_meV_per_atom": 67, "magnetic_order": "none"}, "notes_on_the_results": {"notes": ["By Löwdin's projections, In's p orbital along the axis of Vzz holds 0.37 electrons, and the two across it 0.40 each on average. These counts move charge from anions to cations, so they compare only between sites with like neighbours, and to about 0.03 electron. In our tests an imbalance of under 0.2 electron followed the gradient poorly.", "Where the asymmetry is near 1, Vzz's sign and axis say little."]}, "run_times": {"this_property": ["r²SCAN single point with electric field gradients (18 atoms, 192 k-points): 22 s on 4 vCPUs (AMD EPYC).", "r²SCAN single point (18 atoms, 192 k-points): 25 s on 4 vCPUs (AMD EPYC).", "Together these used 3.1 vCPU-minutes."]}}